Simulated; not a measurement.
{"material": "amorphous Zr₆₉Si₂₆Hf₅ oxide", "nominal_atomic_percent": {"Hf": 1.67, "O": 66.67, "Si": 8.67, "Zr": 23.0}, "how_its_cells_were_made": "The learned potential PET-MAD-S 1.6 cooled 6 melts of about 100 atoms (starting temperature 3600 to 4300 K) at 79 to 95 K/ps, with its pressure corrected to DFT's, to 45% of their starting temperature, and then to 300 K in a few ps. VASP, in r²SCAN+rVV10 without spin, then relaxed each glass's atoms and volume at 0 K. Springs kept the hot anions from pairing. So fast a quench leaves more disorder than a real glass has, and the composition may really crystallise or unmix.", "cell": "Number 3 of 6. One cell's values scatter about the glass's.", "atoms_in_the_cell": {"Hf": 2, "O": 66, "Si": 8, "Zr": 23}, "structure": {"method": "A learned potential's quench, last relaxed in r²SCAN+rVV10 by our DFT code.", "cubic_cell_side_angstrom": 10.603, "positions_angstrom": {"Hf": [[2.63, 0.7, 3.04], [8.41, 7.22, 6.95]], "O": [[3.32, 4.91, 0.26], [5.61, 0.44, 9.7], [6.08, 3.9, 8.18], [5.71, 5.95, 10.08], [1.38, 2.11, 1.73], [2.03, 4.96, 4.99], [1.38, 8.21, 7.96], [3.36, 6.55, 8.93], [3.19, 4.15, 2.84], [6.68, 7.59, 8.09], [5.41, 4.47, 4.95], [1.61, 8.42, 4.59], [7.31, 7.55, 2.85], [8.41, 5.09, 3.88], [2.86, 7.12, 6.32], [2.07, 8.88, 10.38], [7.63, 9.82, 8.81], [1.36, 3.44, 9.79], [2.85, 7.55, 1.92], [1.0, 5.96, 3.01], [9.46, 10.01, 0.47], [0.19, 7.65, 1.01], [10.25, 4.38, 1.74], [1.61, 0.81, 10.1], [10.37, 3.51, 4.73], [1.47, 5.42, 7.94], [6.31, 9.29, 4.42], [6.45, 0.09, 6.83], [7.91, 3.94, 9.8], [4.7, 8.8, 10.06], [4.35, 1.86, 3.67], [9.63, 3.52, 7.52], [8.07, 5.44, 7.93], [9.77, 7.63, 3.84], [3.41, 10.42, 4.78], [4.95, 2.31, 6.24], [10.07, 6.4, 6.2], [6.49, 10.13, 2.06], [7.67, 2.04, 8.33], [3.9, 0.52, 1.46], [4.04, 4.43, 6.97], [9.17, 1.39, 5.69], [0.97, 10.36, 6.24], [7.33, 3.6, 6.28], [6.95, 3.5, 2.7], [6.81, 1.39, 4.17], [5.02, 3.1, 1.02], [1.98, 2.3, 4.23], [9.96, 2.03, 0.31], [0.46, 0.47, 3.87], [5.09, 5.65, 1.96], [7.38, 8.11, 0.26], [4.84, 8.73, 6.31], [1.83, 2.94, 6.68], [6.85, 6.91, 5.47], [8.89, 9.12, 6.24], [3.96, 2.4, 9.28], [4.67, 7.13, 4.15], [9.13, 2.14, 2.75], [10.13, 10.56, 8.4], [3.59, 10.15, 7.99], [1.37, 9.83, 2.07], [8.76, 9.9, 3.22], [9.32, 7.59, 8.85], [7.23, 1.71, 0.67], [8.15, 5.6, 1.14]], "Si": [[8.0, 3.74, 8.0], [1.62, 8.42, 1.28], [7.3, 9.15, 3.1], [4.16, 4.38, 1.54], [2.24, 6.84, 7.8], [5.64, 7.94, 5.16], [5.64, 3.84, 6.57], [0.96, 2.18, 0.05]], "Zr": [[8.51, 3.49, 1.1], [3.44, 3.47, 5.14], [6.0, 2.44, 9.65], [3.01, 4.13, 8.87], [10.59, 9.0, 9.43], [6.52, 5.69, 3.5], [7.59, 6.36, 9.84], [10.26, 9.25, 4.73], [0.6, 1.65, 5.69], [8.48, 0.4, 7.37], [8.25, 3.0, 4.42], [5.33, 0.57, 5.29], [2.55, 6.78, 4.09], [9.67, 6.41, 2.34], [2.63, 9.26, 6.4], [5.68, 9.29, 8.21], [10.11, 0.58, 2.0], [3.49, 0.06, 10.04], [5.88, 1.65, 2.32], [1.06, 3.92, 3.08], [7.44, 10.03, 0.14], [0.26, 4.67, 6.48], [4.23, 6.97, 0.15]]}}, "density": {"method": "The volume that VASP's r²SCAN+rVV10 gave after the learned potential's quench.", "known_error": "It was 4% from the measured density (root mean square) in 45 oxide glasses and dense films.", "g_per_cm3": 5.2}, "thermal_conductivity": {"method": "Calculated by the harmonic theory of Allen and Feldman, in r²SCAN+rVV10 without spin, by our plane-wave PAW DFT code. That relaxed the cell's atoms again at its volume, to 0.003 eV/Å, and found its force constants by perturbation theory, at 500 eV and Γ. They were interpolated to 4×4×4 wavevectors, with the long-ranged forces of the Born charges. A mode's diffusivity sums its couplings to the others by the heat flux, and we gave that sum's delta function a Gaussian's standard deviation of 1.2 meV, which is four spacings of the lower half of the modes. The modes have Bose–Einstein statistics, and the structure is frozen at every temperature. Anharmonicity, the long free paths of sound waves, any electrons' heat and a film's interfaces are left out.", "known_error": "It usually reads low, and it failed its check on films. For about 55 bulk oxide glasses at room temperature, it gave a median 0.8 of the measured value, and 0.65 to 1.1 for eight in ten. About a quarter of those were measured as diffusivities, which we multiplied by our own heat capacities. For 19 oxide and nitride films the median was 0.8 too, but that range was 0.5 to 1.6, and it predicted the changes between one laboratory's films no better than assuming none. In–Zn and In–Ga–Zn oxides read 0.45 to 0.75, and no oxide of Hf or Zr could be checked. Other temperatures are nearly unchecked, and the cold values can be much lower still, as Si₃N₄'s was at 100 K.", "at_300_k_w_per_m_k": 0.957, "along_x_y_and_z_at_300_k_w_per_m_k": [0.947, 0.952, 0.971], "by_temperature_w_per_m_k": {"100 K": 0.442, "150 K": 0.639, "200 K": 0.782, "250 K": 0.884, "300 K": 0.957, "400 K": 1.05, "500 K": 1.1, "600 K": 1.13}}, "dielectric_response": {"method": "Perturbation theory in r²SCAN+rVV10 by our DFT code, on a shifted 2×2×2 mesh, with the ions' part from the harmonic modes at Γ. One soft mode can dominate that part in a cell.", "known_error": "These weren't themselves checked against measurements. In 356 oxide cells both constants were a median 2% above those of a method in VASP, whose static constant erred by about 25% against measured oxides. That one was 1.6 to 1.8 times too high for five of nine films with much La or Zr, and only 0.4 to 0.6 of the four highest measured constants, those of Nb₂O₅, SrTa₂O₆, LaLuO₃ and a bismuth borate.", "electronic_dielectric_constant": 4.25, "static_dielectric_constant": 19.3, "mean_born_charges_e": {"Hf": 5.14, "O": -2.39, "Si": 3.67, "Zr": 5.13}}, "run_times": ["r²SCAN+rVV10 relaxation, perturbation theory with a field and Allen–Feldman sums in our DFT code (99 atoms): 536 s on 16 vCPUs (AMD EPYC)."]}